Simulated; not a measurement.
{"formula": "TiAl", "space_group": "P4/mmm", "property": "the elastic constants, and the bulk, shear and Young's moduli", "method": {"name": "small strains, starting from the crystal as relaxed in rev-vdW-DF2", "program": "VASP 6.6.1", "run_in": "rev-vdW-DF2", "as_run": ["VASP strained the relaxed crystal, in rev-vdW-DF2."], "in_general": "The cell is strained slightly along each independent direction, its atoms are relaxed, and the elastic constants are read from the stresses, in the ground state's own method and magnetic order. The moduli are Hill's means for a dense polycrystal at 0 K. They say how a perfect crystal gives at first, and nothing of when it yields or breaks. Our DFT code, VASP or ABINIT gives the forces and stresses, and our own scripts fit the constants to them. Outside our DFT code they also relax the atoms, and they correct VASP's stress for its cutoff."}, "notes": ["VASP strained the relaxed crystal, in rev-vdW-DF2."], "structure": {"cell": {"a": 2.807, "c": 4.061}, "sites": [["Ti", "1a", 0, 0, 0], ["Al", "1d", 0.5, 0.5, 0.5]], "relaxed_in": "rev-vdW-DF2", "starting_structure": "a calculated one from the Materials Project"}, "values": {"bulk_modulus_in_GPa": 117, "shear_modulus_in_GPa": 70, "Young's_modulus_in_GPa": 175}, "notes_on_the_results": {"notes": ["Elastic constants in GPa (atoms relaxed under strains of about 2%, x along a and y in the plane of a and b): C₁₁ = 205, C₁₂ = 61.0, C₁₃ = 87.7, C₃₃ = 173, C₄₄ = 114, C₆₆ = 40.9.", "A polycrystal, by Hill's mean: bulk modulus 117 GPa, shear modulus 70.1 GPa, Young's modulus 175 GPa, Poisson's ratio 0.25."]}, "run_times": {"this_calculation": ["The learned potential PET-OMat, finite-difference Hessian to precondition DFT's relaxation, 4 runs (2 atoms): 1 s each on 4 vCPUs (AMD EPYC), summing to 4 s.", "VASP, rev-vdW-DF2 relaxation in a fixed cell for the elastic constants, 4 runs (2 atoms, 16,820 k-points, 1 step): 2.0 to 19 min each on 16 vCPUs, summing to 30 min.", "Together these used 8.0 vCPU-hours."]}}